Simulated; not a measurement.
{"formula": "YAlO3", "space_group": "Cmcm", "property": "spin–orbit splittings at the band edges", "method": {"name": "r²SCAN with spin–orbit coupling", "program": "dft", "known_error": "In our tests on 11 semiconductors with no atom heavier than tellurium, r²SCAN's split-off energies were typically 5% under the measured ones (in Carrier and Wei, arXiv:cond-mat/0403409), while its gaps are usually too narrow, and its spin splittings have had only one test against measurement (Sakano et al., arXiv:1205.3005)."}, "notes": ["The bands, and so the gap, were made self-consistent with spin–orbit coupling, with no atom moved.", "The crystal has an inversion, which with time reversal keeps every level twofold, so no band's spins are split.", "The remaining notes are on the crystal's structure and ground state.", "The gap in r²SCAN is typically 20 to 30% too narrow, by our tests."], "caution": "The crystal's structure or ground state is in some doubt; see the notes after the results.", "structure": {"cell": {"a": 11.502, "b": 6.621, "c": 10.081}, "sites": [["Y", "4a", 0, 0, 0], ["Y", "8e", 0.3309, 0, 0], ["Al", "4c", 0, 0.3917, 0.25], ["Al", "8g", 0.1353, 0.8013, 0.25], ["O", "4c", 0, 0.9286, 0.25], ["O", "8f", 0, 0.3135, 0.0836], ["O", "8g", 0.1293, 0.5346, 0.25], ["O", "16h", 0.1775, 0.156, 0.588]], "relaxed_in": "r²SCAN", "starting_structure": "a calculated one from the Materials Project"}, "values": {"r²SCAN_gap_without_the_coupling_eV": 4.73, "r²SCAN_gap_with_the_coupling_eV": 4.73, "valence_top_at": "Γ", "conduction_bottom_at": "Γ", "valence_spin_splitting_meV": 0, "valence_spin_splitting_coefficient_α_eV_Å": 0, "conduction_spin_splitting_meV": 0, "conduction_spin_splitting_coefficient_α_eV_Å": 0}, "ground_state": {"method": "r²SCAN", "program": "dft", "energy_above_hull_meV_per_atom": 76, "magnetic_order": "none"}, "notes_on_the_results": {"notes": ["Without the coupling, neither edge is a threefold level that lies clear of the other bands, so no split-off energy is given.", "The remaining notes are on the crystal's structure and ground state.", "The crystal lies 76 meV per atom above another structure of this formula, one from the Materials Project in space group Pnma."]}, "run_times": {"this_property": ["r²SCAN+SOC single point with band energies (30 atoms, 24 k-points, with a search for the band edges over many further k-points): 26 s on 16 vCPUs (AMD EPYC)."]}}